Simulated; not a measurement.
{"material": "amorphous ZrO₂ on 4H-SiC", "family": "amorphous insulators on GaN and silicon carbide", "design": {"channel": "4H-SiC", "host": "Zr", "guest": null, "share": 0.1, "nitrogen": 0}, "what": "one periodic stack of amorphous ZrO₂ and 4H-SiC(0001), with two interfaces", "formula": "Zr31C120H24O74Si120", "method": "Quenched from the melt with the learned potential PET-MAD, and partly relaxed in r²SCAN with the channel's inner planes held. The barriers use this stack's line-up, HSE06 edges for the channel, and dielectric-dependent PBE0 edges for the vibrating glass. The channel is two mirrored halves, whose backs are capped with hydrogen and face each other across a gap.", "check_against_measurements": {"summary": "Barriers for holes were compared with 18 photoemission values from three groups, mostly of simple oxides on GaN. A change of insulator within one group's values was 0.63 eV off, against 1.03 eV for predicting no change, but among the metal oxides alone it was hardly better than predicting no change. Barriers for electrons failed the same check (1.6 eV off, no better than no change), and oxynitrides, the interface's own dipole and the other properties are unchecked.", "properties": {"barrier for holes": {"bar": "missed, with an error in a change of 0.63 eV, where 0.5 was allowed and predicting no change gives 1.03", "least_change_taken_as_resolved": "0.65 eV"}}, "failed": {"barrier for electrons": "an error in a change of 1.63 eV, against a bar of 0.50 and 1.60 for predicting no change"}}, "known_limit": "Against 12 measured cases on GaN and SiC, ten of this method's conduction edges were within about 0.8 eV, as often high as low. MgO's was about 3 eV too low, and that of an oxide of Al and Ti 1.5 eV too high. So a change in the barrier for electrons between insulators was no better than predicting none.", "caveats": ["By our own rule, a cell is partly crystallised if its cations' strongest Bragg peak is over half a perfect crystal's. Glassy ones have 0.15 to 0.4 of it, and some lie between.", "The hybrid's gaps of these glasses can miss those of real films by about 2 eV either way. Silica's is 9.9 eV against a measured 8.9 (Afanas'ev and Stesmans, 2000), and MgO's barriers on GaN are 2.3 eV for holes and 0.1 for electrons, against a measured 1.2 and 2.8 (Supardan and colleagues, 2019)."], "quench_ps": 13.8, "partly_crystallised": false, "strongest_bragg_peak_of_the_cations": 0.397, "barriers_ev": {"electrons": 0.186, "holes": 2.124}, "r2scan_gap_at_one_k_point_ev": 2.524, "largest_force_left_ev_angstrom": 0.075, "structure_from_learned_potential": {"lattice_angstrom": [[9.228, 5.328, 0.0], [-9.228, 5.328, 0.0], [0.0, 0.0, 43.95]], "sites_fractional": [["Si", 0.0008, 0.4997, 0.6237], ["Si", 0.1642, 0.8341, 0.6238], ["Si", 0.0035, 0.004, 0.6227], ["Si", 0.1721, 0.3376, 0.6235], ["Si", 0.3362, 0.6669, 0.6241], ["Si", 0.3376, 0.1697, 0.6236], ["Si", 0.5053, 0.4997, 0.6245], ["Si", 0.6697, 0.8365, 0.6228], ["Si", 0.4993, 0.9995, 0.6236], ["Si", 0.6707, 0.3328, 0.624], ["Si", 0.8362, 0.6703, 0.6231], ["Si", 0.8366, 0.1659, 0.6233], ["C", 0.1675, 0.6673, 0.61], ["C", 0.3325, 0.9998, 0.6095], ["C", 0.171, 0.1702, 0.6093], ["C", 0.3395, 0.5024, 0.6095], ["C", 0.5011, 0.8342, 0.6095], ["C", 0.5052, 0.3346, 0.6094], ["C", 0.6688, 0.6678, 0.6094], ["C", 0.836, 0.0016, 0.6085], ["C", 0.6686, 0.1661, 0.6098], ["C", 0.8354, 0.5015, 0.6099], ["C", 0.0009, 0.8355, 0.6089], ["C", 0.0022, 0.3346, 0.6094], ["Si", 0.1667, 0.6666, 0.5666], ["Si", 0.3329, 0.9998, 0.5665], ["Si", 0.1676, 0.1675, 0.5664], ["Si", 0.3347, 0.5005, 0.5666], ["Si", 0.4999, 0.8333, 0.5664], ["Si", 0.5009, 0.3337, 0.5664], ["Si", 0.6667, 0.6665, 0.5664], ["Si", 0.8337, 0.0003, 0.566], ["Si", 0.6668, 0.1665, 0.5665], ["Si", 0.8335, 0.5001, 0.5665], ["Si", 0.0001, 0.8337, 0.5661], ["Si", 0.0004, 0.3336, 0.5664], ["C", 0.1667, 0.5, 0.552], ["C", 0.3333, 0.8333, 0.552], ["C", 0.1667, 1.0, 0.552], ["C", 0.3333, 0.3333, 0.552], ["C", 0.5, 0.6667, 0.552], ["C", 0.5, 0.1667, 0.552], ["C", 0.6667, 0.5, 0.552], ["C", 0.8333, 0.8333, 0.552], ["C", 0.6667, 1.0, 0.552], ["C", 0.8333, 0.3333, 0.552], ["C", 0.0, 0.6667, 0.552], ["C", 0.0, 0.1667, 0.552], ["Si", 0.1667, 0.5, 0.509], ["Si", 0.3333, 0.8333, 0.509], ["Si", 0.1667, 1.0, 0.509], ["Si", 0.3333, 0.3333, 0.509], ["Si", 0.5, 0.6667, 0.509], ["Si", 0.5, 0.1667, 0.509], ["Si", 0.6667, 0.5, 0.509], ["Si", 0.8333, 0.8333, 0.509], ["Si", 0.6667, 1.0, 0.509], ["Si", 0.8333, 0.3333, 0.509], ["Si", 0.0, 0.6667, 0.509], ["Si", 0.0, 0.1667, 0.509], ["C", 0.1667, 0.6667, 0.4946], ["C", 0.3333, 0.0, 0.4946], ["C", 0.1667, 0.1667, 0.4946], ["C", 0.3333, 0.5, 0.4946], ["C", 0.5, 0.8333, 0.4946], ["C", 0.5, 0.3333, 0.4946], ["C", 0.6667, 0.6667, 0.4946], ["C", 0.8333, 0.0, 0.4946], ["C", 0.6667, 0.1667, 0.4946], ["C", 0.8333, 0.5, 0.4946], ["C", 0.0, 0.8333, 0.4946], ["C", 0.0, 0.3333, 0.4946], ["Si", 0.1667, 0.6667, 0.4517], ["Si", 0.3333, 0.0, 0.4517], ["Si", 0.1667, 0.1667, 0.4517], ["Si", 0.3333, 0.5, 0.4517], ["Si", 0.5, 0.8333, 0.4517], ["Si", 0.5, 0.3333, 0.4517], ["Si", 0.6667, 0.6667, 0.4517], ["Si", 0.8333, 0.0, 0.4517], ["Si", 0.6667, 0.1667, 0.4517], ["Si", 0.8333, 0.5, 0.4517], ["Si", 0.0, 0.8333, 0.4517], ["Si", 0.0, 0.3333, 0.4517], ["C", 1.0, 0.5, 0.4375], ["C", 0.1667, 0.8333, 0.4375], ["C", 0.0, 0.0, 0.4375], ["C", 0.1667, 0.3333, 0.4375], ["C", 0.3333, 0.6667, 0.4375], ["C", 0.3333, 0.1667, 0.4375], ["C", 0.5, 0.5, 0.4375], ["C", 0.6667, 0.8333, 0.4375], ["C", 0.5, 1.0, 0.4375], ["C", 0.6667, 0.3333, 0.4375], ["C", 0.8333, 0.6667, 0.4375], ["C", 0.8333, 0.1667, 0.4375], ["Si", 1.0, 0.5, 0.3944], ["Si", 0.1667, 0.8333, 0.3944], ["Si", 0.0, 0.0, 0.3944], ["Si", 0.1667, 0.3333, 0.3944], ["Si", 0.3333, 0.6667, 0.3944], ["Si", 0.3333, 0.1667, 0.3944], ["Si", 0.5, 0.5, 0.3944], ["Si", 0.6667, 0.8333, 0.3944], ["Si", 0.5, 1.0, 0.3944], ["Si", 0.6667, 0.3333, 0.3944], ["Si", 0.8333, 0.6667, 0.3944], ["Si", 0.8333, 0.1667, 0.3944], ["C", 0.1667, 0.6667, 0.38], ["C", 0.3333, 0.0, 0.38], ["C", 0.1667, 0.1667, 0.38], ["C", 0.3333, 0.5, 0.38], ["C", 0.5, 0.8333, 0.38], ["C", 0.5, 0.3333, 0.38], ["C", 0.6667, 0.6667, 0.38], ["C", 0.8333, 0.0, 0.38], ["C", 0.6667, 0.1667, 0.38], ["C", 0.8333, 0.5, 0.38], ["C", 0.0, 0.8333, 0.38], ["C", 0.0, 0.3333, 0.38], ["H", 0.1667, 0.6667, 0.3557], ["H", 0.3333, 0.0, 0.3557], ["H", 0.1667, 0.1667, 0.3557], ["H", 0.3333, 0.5, 0.3557], ["H", 0.5, 0.8333, 0.3557], ["H", 0.5, 0.3333, 0.3557], ["H", 0.6667, 0.6667, 0.3557], ["H", 0.8333, 0.0, 0.3557], ["H", 0.6667, 0.1667, 0.3557], ["H", 0.8333, 0.5, 0.3557], ["H", 0.0, 0.8333, 0.3557], ["H", 0.0, 0.3333, 0.3557], ["Si", 0.9976, 0.5009, 0.9996], ["Si", 0.1684, 0.8413, 0.9985], ["Si", 0.9997, 0.0061, 0.9996], ["Si", 0.1682, 0.3379, 0.0], ["Si", 0.3347, 0.6737, 0.0001], ["Si", 0.3344, 0.1715, 0.0003], ["Si", 0.501, 0.5044, 0.0], ["Si", 0.6674, 0.8362, 0.9998], ["Si", 0.5014, 0.0043, 0.0002], ["Si", 0.6666, 0.3357, 0.9995], ["Si", 0.8342, 0.6709, 0.9982], ["Si", 0.833, 0.1696, 1.0], ["C", 0.1654, 0.671, 0.0131], ["C", 0.3341, 0.0037, 0.0142], ["C", 0.1668, 0.1705, 0.0142], ["C", 0.3344, 0.5057, 0.0139], ["C", 0.5011, 0.8369, 0.0141], ["C", 0.5012, 0.3369, 0.0141], ["C", 0.6686, 0.6701, 0.0141], ["C", 0.8335, 0.0034, 0.0142], ["C", 0.667, 0.1702, 0.0142], ["C", 0.8331, 0.5034, 0.0135], ["C", 0.0007, 0.8379, 0.0129], ["C", 0.0003, 0.3362, 0.0143], ["Si", 0.1662, 0.6675, 0.0568], ["Si", 0.3332, 0.0004, 0.0571], ["Si", 0.1664, 0.1672, 0.0572], ["Si", 0.3336, 0.5012, 0.0571], ["Si", 0.5002, 0.8337, 0.0572], ["Si", 0.5004, 0.3339, 0.0571], ["Si", 0.6673, 0.6672, 0.057], ["Si", 0.8335, 0.0005, 0.0571], ["Si", 0.6666, 0.1674, 0.0572], ["Si", 0.8332, 0.5007, 0.0568], ["Si", 0.0001, 0.8339, 0.0566], ["Si", 1.0, 0.3338, 0.0572], ["C", 0.1667, 0.5, 0.0715], ["C", 0.3333, 0.8333, 0.0715], ["C", 0.1667, 1.0, 0.0715], ["C", 0.3333, 0.3333, 0.0715], ["C", 0.5, 0.6667, 0.0715], ["C", 0.5, 0.1667, 0.0715], ["C", 0.6667, 0.5, 0.0715], ["C", 0.8333, 0.8333, 0.0715], ["C", 0.6667, 1.0, 0.0715], ["C", 0.8333, 0.3333, 0.0715], ["C", 0.0, 0.6667, 0.0715], ["C", 0.0, 0.1667, 0.0715], ["Si", 0.1667, 0.5, 0.1146], ["Si", 0.3333, 0.8333, 0.1146], ["Si", 0.1667, 1.0, 0.1146], ["Si", 0.3333, 0.3333, 0.1146], ["Si", 0.5, 0.6667, 0.1146], ["Si", 0.5, 0.1667, 0.1146], ["Si", 0.6667, 0.5, 0.1146], ["Si", 0.8333, 0.8333, 0.1146], ["Si", 0.6667, 1.0, 0.1146], ["Si", 0.8333, 0.3333, 0.1146], ["Si", 0.0, 0.6667, 0.1146], ["Si", 0.0, 0.1667, 0.1146], ["C", 0.1667, 0.6667, 0.1289], ["C", 0.3333, 0.0, 0.1289], ["C", 0.1667, 0.1667, 0.1289], ["C", 0.3333, 0.5, 0.1289], ["C", 0.5, 0.8333, 0.1289], ["C", 0.5, 0.3333, 0.1289], ["C", 0.6667, 0.6667, 0.1289], ["C", 0.8333, 0.0, 0.1289], ["C", 0.6667, 0.1667, 0.1289], ["C", 0.8333, 0.5, 0.1289], ["C", 0.0, 0.8333, 0.1289], ["C", 0.0, 0.3333, 0.1289], ["Si", 0.1667, 0.6667, 0.1719], ["Si", 0.3333, 0.0, 0.1719], ["Si", 0.1667, 0.1667, 0.1719], ["Si", 0.3333, 0.5, 0.1719], ["Si", 0.5, 0.8333, 0.1719], ["Si", 0.5, 0.3333, 0.1719], ["Si", 0.6667, 0.6667, 0.1719], ["Si", 0.8333, 0.0, 0.1719], ["Si", 0.6667, 0.1667, 0.1719], ["Si", 0.8333, 0.5, 0.1719], ["Si", 0.0, 0.8333, 0.1719], ["Si", 0.0, 0.3333, 0.1719], ["C", 1.0, 0.5, 0.1861], ["C", 0.1667, 0.8333, 0.1861], ["C", 0.0, 0.0, 0.1861], ["C", 0.1667, 0.3333, 0.1861], ["C", 0.3333, 0.6667, 0.1861], ["C", 0.3333, 0.1667, 0.1861], ["C", 0.5, 0.5, 0.1861], ["C", 0.6667, 0.8333, 0.1861], ["C", 0.5, 1.0, 0.1861], ["C", 0.6667, 0.3333, 0.1861], ["C", 0.8333, 0.6667, 0.1861], ["C", 0.8333, 0.1667, 0.1861], ["Si", 1.0, 0.5, 0.2292], ["Si", 0.1667, 0.8333, 0.2292], ["Si", 0.0, 0.0, 0.2292], ["Si", 0.1667, 0.3333, 0.2292], ["Si", 0.3333, 0.6667, 0.2292], ["Si", 0.3333, 0.1667, 0.2292], ["Si", 0.5, 0.5, 0.2292], ["Si", 0.6667, 0.8333, 0.2292], ["Si", 0.5, 1.0, 0.2292], ["Si", 0.6667, 0.3333, 0.2292], ["Si", 0.8333, 0.6667, 0.2292], ["Si", 0.8333, 0.1667, 0.2292], ["C", 0.1667, 0.6667, 0.2435], ["C", 0.3333, 0.0, 0.2435], ["C", 0.1667, 0.1667, 0.2435], ["C", 0.3333, 0.5, 0.2435], ["C", 0.5, 0.8333, 0.2435], ["C", 0.5, 0.3333, 0.2435], ["C", 0.6667, 0.6667, 0.2435], ["C", 0.8333, 0.0, 0.2435], ["C", 0.6667, 0.1667, 0.2435], ["C", 0.8333, 0.5, 0.2435], ["C", 0.0, 0.8333, 0.2435], ["C", 0.0, 0.3333, 0.2435], ["H", 0.1667, 0.6667, 0.2679], ["H", 0.3333, 0.0, 0.2679], ["H", 0.1667, 0.1667, 0.2679], ["H", 0.3333, 0.5, 0.2679], ["H", 0.5, 0.8333, 0.2679], ["H", 0.5, 0.3333, 0.2679], ["H", 0.6667, 0.6667, 0.2679], ["H", 0.8333, 0.0, 0.2679], ["H", 0.6667, 0.1667, 0.2679], ["H", 0.8333, 0.5, 0.2679], ["H", 0.0, 0.8333, 0.2679], ["H", 0.0, 0.3333, 0.2679], ["Zr", 0.1361, 0.3248, 0.8777], ["O", 0.8419, 0.6771, 0.6609], ["O", 0.8172, 0.4767, 0.9138], ["O", 0.1501, 0.8305, 0.6615], ["O", 0.0016, 0.3457, 0.9089], ["Zr", 0.4095, 0.692, 0.7509], ["O", 0.0276, 0.6891, 0.8013], ["O", 0.1799, 0.8584, 0.9605], ["O", 0.282, 0.5195, 0.8989], ["Zr", 0.3307, 0.9035, 0.692], ["O", 0.9339, 0.0871, 0.7749], ["O", 0.7842, 0.51, 0.7739], ["O", 0.6197, 0.2257, 0.7192], ["O", 0.516, 0.3514, 0.9021], ["Zr", 0.3191, 0.1535, 0.7572], ["O", 0.9505, 0.6818, 0.8645], ["O", 0.76, 0.0868, 0.7188], ["O", 0.5378, 0.7701, 0.8475], ["O", 0.6482, 0.1607, 0.8995], ["O", 0.4206, 0.345, 0.7288], ["O", 0.6253, 0.579, 0.824], ["O", 0.9923, 0.742, 0.7378], ["O", 0.6789, 0.3265, 0.662], ["Zr", 0.6698, 0.6911, 0.6894], ["O", 0.008, 0.8873, 0.9128], ["O", 0.8271, 0.1743, 0.9629], ["O", 0.2894, 0.4721, 0.8434], ["O", 0.9938, 0.4938, 0.6622], ["Zr", 0.1068, 0.292, 0.7516], ["Zr", 0.6636, 0.7859, 0.8076], ["Zr", 0.4051, 0.4167, 0.8159], ["Zr", 0.641, 0.4965, 0.9329], ["O", 0.4954, 0.9972, 0.963], ["Zr", 0.6127, 0.5224, 0.7534], ["O", 0.7477, 0.9987, 0.8286], ["Zr", 0.1785, 0.0682, 0.9314], ["O", 0.5062, 0.5045, 0.9631], ["O", 0.4314, 0.2618, 0.84], ["Zr", 0.2422, 0.8491, 0.7983], ["O", 0.73, 0.7366, 0.7643], ["Zr", 0.8413, 0.621, 0.8266], ["O", 0.486, 0.9944, 0.6607], ["Zr", 0.9349, 0.0658, 0.6957], ["O", 0.167, 0.6856, 0.9106], ["O", 0.0038, 0.3766, 0.7765], ["Zr", 0.9444, 0.8949, 0.7608], ["O", 0.3274, 0.66, 0.6613], ["Zr", 0.35, 0.8677, 0.9333], ["O", 0.3548, 0.1821, 0.6605], ["Zr", 0.5941, 0.2456, 0.812], ["Zr", 0.6452, 0.9855, 0.87], ["O", 0.0937, 0.1046, 0.7307], ["O", 0.4528, 0.8726, 0.7237], ["O", 0.2341, 0.7062, 0.769], ["O", 0.5492, 0.0944, 0.8454], ["Zr", 0.4738, 0.1787, 0.881], ["Zr", 0.9717, 0.6611, 0.6954], ["O", 0.6727, 0.3391, 0.9617], ["Zr", 0.8834, 0.1848, 0.8068], ["O", 0.1522, 0.9706, 0.7791], ["O", 0.5024, 0.3314, 0.7821], ["Zr", 0.8024, 0.2898, 0.9304], ["Zr", 0.8133, 0.8688, 0.9298], ["O", 0.4241, 0.0499, 0.7782], ["O", 0.0064, 0.015, 0.6595], ["O", 0.9946, 0.4906, 0.9617], ["O", 0.9232, 0.4733, 0.7186], ["O", 0.3261, 0.172, 0.9633], ["O", 0.7269, 0.6795, 0.9082], ["O", 0.8405, 0.1625, 0.6608], ["O", 0.2767, 0.7853, 0.838], ["O", 0.8716, 0.8277, 0.8099], ["O", 0.9989, 0.2602, 0.8438], ["O", 0.7889, 0.9912, 0.8986], ["O", 0.178, 0.3558, 0.6602], ["O", 0.999, 0.0118, 0.9616], ["O", 0.3212, 0.0177, 0.9074], ["O", 0.2413, 0.4946, 0.7327], ["Zr", 0.9843, 0.559, 0.7636], ["O", 0.5242, 0.4974, 0.6622], ["Zr", 0.5012, 0.2998, 0.6923], ["O", 0.7638, 0.402, 0.8312], ["O", 0.8313, 0.6722, 0.9607], ["Zr", 0.3428, 0.6819, 0.8654], ["O", 0.1869, 0.1899, 0.8962], ["O", 0.8465, 0.8645, 0.7131], ["O", 0.174, 0.3521, 0.9628], ["Zr", 0.9726, 0.6838, 0.908], ["Zr", 0.5994, 0.0477, 0.749], ["O", 0.0115, 0.2885, 0.7083], ["O", 0.3402, 0.0677, 0.7161], ["O", 0.6759, 0.8374, 0.6598], ["Zr", 0.8043, 0.2778, 0.6956], ["O", 0.4623, 0.5813, 0.7826], ["O", 0.6738, 0.8399, 0.9628], ["O", 0.7008, 0.5308, 0.711], ["O", 0.1761, 0.6932, 0.7048], ["O", 0.5692, 0.8713, 0.7758], ["Zr", 0.1719, 0.5009, 0.6893], ["O", 0.4592, 0.8501, 0.8957], ["Zr", 0.1675, 0.5029, 0.9373], ["O", 0.7128, 0.1848, 0.7848], ["O", 0.326, 0.6839, 0.9618], ["O", 0.5278, 0.644, 0.7218], ["O", 0.2444, 0.284, 0.7826]]}, "structure_after_r2scan": {"lattice_angstrom": [[9.228, 5.328, 0.0], [-9.228, 5.328, 0.0], [0.0, 0.0, 43.95]], "sites_fractional": [["Si", 0.9999, 0.4977, 0.6235], ["Si", 0.1628, 0.8314, 0.6237], ["Si", 0.0026, 0.0019, 0.6227], ["Si", 0.1706, 0.3351, 0.6234], ["Si", 0.3346, 0.6654, 0.6242], ["Si", 0.3364, 0.1676, 0.6238], ["Si", 0.5035, 0.4976, 0.6241], ["Si", 0.6685, 0.8348, 0.6229], ["Si", 0.4985, 0.9977, 0.6238], ["Si", 0.6702, 0.3311, 0.6237], ["Si", 0.8347, 0.6683, 0.6232], ["Si", 0.8348, 0.1634, 0.6231], ["C", 0.1667, 0.6655, 0.6099], ["C", 0.3316, 0.9982, 0.6098], ["C", 0.1701, 0.1683, 0.6094], ["C", 0.3379, 0.5008, 0.6096], ["C", 0.5002, 0.8325, 0.6097], ["C", 0.504, 0.3327, 0.6094], ["C", 0.6675, 0.6663, 0.6095], ["C", 0.835, 0.9995, 0.6086], ["C", 0.6676, 0.1643, 0.6097], ["C", 0.8346, 0.5002, 0.6099], ["C", 0.9999, 0.8336, 0.609], ["C", 0.0009, 0.3323, 0.6094], ["Si", 0.1666, 0.6663, 0.5666], ["Si", 0.3326, 0.9994, 0.5666], ["Si", 0.1675, 0.1671, 0.5664], ["Si", 0.3345, 0.5003, 0.5665], ["Si", 0.4997, 0.8329, 0.5665], ["Si", 0.5007, 0.3332, 0.5664], ["Si", 0.6665, 0.6663, 0.5664], ["Si", 0.8335, 0.9999, 0.566], ["Si", 0.6665, 0.166, 0.5665], ["Si", 0.8334, 0.4999, 0.5664], ["Si", 0.9999, 0.8333, 0.5661], ["Si", 0.0001, 0.3331, 0.5664], ["C", 0.1667, 0.5, 0.552], ["C", 0.3333, 0.8333, 0.552], ["C", 0.1667, 1.0, 0.552], ["C", 0.3333, 0.3333, 0.552], ["C", 0.5, 0.6667, 0.552], ["C", 0.5, 0.1667, 0.552], ["C", 0.6667, 0.5, 0.552], ["C", 0.8333, 0.8333, 0.552], ["C", 0.6667, 1.0, 0.552], ["C", 0.8333, 0.3333, 0.552], ["C", 0.0, 0.6667, 0.552], ["C", 0.0, 0.1667, 0.552], ["Si", 0.1667, 0.5, 0.509], ["Si", 0.3333, 0.8333, 0.509], ["Si", 0.1667, 1.0, 0.509], ["Si", 0.3333, 0.3333, 0.509], ["Si", 0.5, 0.6667, 0.509], ["Si", 0.5, 0.1667, 0.509], ["Si", 0.6667, 0.5, 0.509], ["Si", 0.8333, 0.8333, 0.509], ["Si", 0.6667, 1.0, 0.509], ["Si", 0.8333, 0.3333, 0.509], ["Si", 0.0, 0.6667, 0.509], ["Si", 0.0, 0.1667, 0.509], ["C", 0.1667, 0.6667, 0.4946], ["C", 0.3333, 0.0, 0.4946], ["C", 0.1667, 0.1667, 0.4946], ["C", 0.3333, 0.5, 0.4946], ["C", 0.5, 0.8333, 0.4946], ["C", 0.5, 0.3333, 0.4946], ["C", 0.6667, 0.6667, 0.4946], ["C", 0.8333, 0.0, 0.4946], ["C", 0.6667, 0.1667, 0.4946], ["C", 0.8333, 0.5, 0.4946], ["C", 0.0, 0.8333, 0.4946], ["C", 0.0, 0.3333, 0.4946], ["Si", 0.1667, 0.6667, 0.4517], ["Si", 0.3333, 0.0, 0.4517], ["Si", 0.1667, 0.1667, 0.4517], ["Si", 0.3333, 0.5, 0.4517], ["Si", 0.5, 0.8333, 0.4517], ["Si", 0.5, 0.3333, 0.4517], ["Si", 0.6667, 0.6667, 0.4517], ["Si", 0.8333, 0.0, 0.4517], ["Si", 0.6667, 0.1667, 0.4517], ["Si", 0.8333, 0.5, 0.4517], ["Si", 0.0, 0.8333, 0.4517], ["Si", 0.0, 0.3333, 0.4517], ["C", 1.0, 0.5, 0.4375], ["C", 0.1667, 0.8333, 0.4375], ["C", 0.0, 0.0, 0.4375], ["C", 0.1667, 0.3333, 0.4375], ["C", 0.3333, 0.6667, 0.4375], ["C", 0.3333, 0.1667, 0.4375], ["C", 0.5, 0.5, 0.4375], ["C", 0.6667, 0.8333, 0.4375], ["C", 0.5, 1.0, 0.4375], ["C", 0.6667, 0.3333, 0.4375], ["C", 0.8333, 0.6667, 0.4375], ["C", 0.8333, 0.1667, 0.4375], ["Si", 1.0, 0.5, 0.3944], ["Si", 0.1667, 0.8333, 0.3944], ["Si", 0.0, 0.0, 0.3944], ["Si", 0.1667, 0.3333, 0.3944], ["Si", 0.3333, 0.6667, 0.3944], ["Si", 0.3333, 0.1667, 0.3944], ["Si", 0.5, 0.5, 0.3944], ["Si", 0.6667, 0.8333, 0.3944], ["Si", 0.5, 1.0, 0.3944], ["Si", 0.6667, 0.3333, 0.3944], ["Si", 0.8333, 0.6667, 0.3944], ["Si", 0.8333, 0.1667, 0.3944], ["C", 0.1667, 0.6667, 0.38], ["C", 0.3333, 0.0, 0.38], ["C", 0.1667, 0.1667, 0.38], ["C", 0.3333, 0.5, 0.38], ["C", 0.5, 0.8333, 0.38], ["C", 0.5, 0.3333, 0.38], ["C", 0.6667, 0.6667, 0.38], ["C", 0.8333, 0.0, 0.38], ["C", 0.6667, 0.1667, 0.38], ["C", 0.8333, 0.5, 0.38], ["C", 0.0, 0.8333, 0.38], ["C", 0.0, 0.3333, 0.38], ["H", 0.1667, 0.6667, 0.3557], ["H", 0.3333, 0.0, 0.3557], ["H", 0.1667, 0.1667, 0.3557], ["H", 0.3333, 0.5, 0.3557], ["H", 0.5, 0.8333, 0.3557], ["H", 0.5, 0.3333, 0.3557], ["H", 0.6667, 0.6667, 0.3557], ["H", 0.8333, 0.0, 0.3557], ["H", 0.6667, 0.1667, 0.3557], ["H", 0.8333, 0.5, 0.3557], ["H", 0.0, 0.8333, 0.3557], ["H", 0.0, 0.3333, 0.3557], ["Si", 0.9962, 0.4981, 0.0], ["Si", 0.1677, 0.8394, 0.9989], ["Si", 0.9985, 0.0032, 1.0], ["Si", 0.1668, 0.336, 0.0004], ["Si", 0.3328, 0.6704, 0.0001], ["Si", 0.3331, 0.1693, 0.0005], ["Si", 0.5003, 0.5022, 0.0002], ["Si", 0.6662, 0.8337, 0.0], ["Si", 0.4996, 0.0014, 0.0002], ["Si", 0.6655, 0.3331, 0.0], ["Si", 0.8321, 0.6685, 0.9989], ["Si", 0.8319, 0.1672, 0.0003], ["C", 0.1643, 0.6689, 0.0132], ["C", 0.3336, 0.0024, 0.0144], ["C", 0.1655, 0.1686, 0.0142], ["C", 0.3337, 0.5036, 0.0139], ["C", 0.4997, 0.8345, 0.014], ["C", 0.5001, 0.3348, 0.0142], ["C", 0.6668, 0.6681, 0.0145], ["C", 0.8324, 0.0012, 0.0142], ["C", 0.6656, 0.1675, 0.0143], ["C", 0.832, 0.5014, 0.0137], ["C", 0.9997, 0.8357, 0.0132], ["C", 0.9991, 0.3338, 0.0146], ["Si", 0.166, 0.6671, 0.0568], ["Si", 0.3333, 0.0003, 0.0572], ["Si", 0.1661, 0.1668, 0.0572], ["Si", 0.3336, 0.5009, 0.0571], ["Si", 0.4998, 0.8331, 0.0571], ["Si", 0.5002, 0.3334, 0.0572], ["Si", 0.6668, 0.6668, 0.0571], ["Si", 0.8333, 0.0001, 0.0572], ["Si", 0.6662, 0.1667, 0.0572], ["Si", 0.833, 0.5003, 0.0569], ["Si", 0.9999, 0.8335, 0.0567], ["Si", 0.9997, 0.3331, 0.0573], ["C", 0.1667, 0.5, 0.0715], ["C", 0.3333, 0.8333, 0.0715], ["C", 0.1667, 1.0, 0.0715], ["C", 0.3333, 0.3333, 0.0715], ["C", 0.5, 0.6667, 0.0715], ["C", 0.5, 0.1667, 0.0715], ["C", 0.6667, 0.5, 0.0715], ["C", 0.8333, 0.8333, 0.0715], ["C", 0.6667, 1.0, 0.0715], ["C", 0.8333, 0.3333, 0.0715], ["C", 0.0, 0.6667, 0.0715], ["C", 0.0, 0.1667, 0.0715], ["Si", 0.1667, 0.5, 0.1146], ["Si", 0.3333, 0.8333, 0.1146], ["Si", 0.1667, 1.0, 0.1146], ["Si", 0.3333, 0.3333, 0.1146], ["Si", 0.5, 0.6667, 0.1146], ["Si", 0.5, 0.1667, 0.1146], ["Si", 0.6667, 0.5, 0.1146], ["Si", 0.8333, 0.8333, 0.1146], ["Si", 0.6667, 1.0, 0.1146], ["Si", 0.8333, 0.3333, 0.1146], ["Si", 0.0, 0.6667, 0.1146], ["Si", 0.0, 0.1667, 0.1146], ["C", 0.1667, 0.6667, 0.1289], ["C", 0.3333, 0.0, 0.1289], ["C", 0.1667, 0.1667, 0.1289], ["C", 0.3333, 0.5, 0.1289], ["C", 0.5, 0.8333, 0.1289], ["C", 0.5, 0.3333, 0.1289], ["C", 0.6667, 0.6667, 0.1289], ["C", 0.8333, 0.0, 0.1289], ["C", 0.6667, 0.1667, 0.1289], ["C", 0.8333, 0.5, 0.1289], ["C", 0.0, 0.8333, 0.1289], ["C", 0.0, 0.3333, 0.1289], ["Si", 0.1667, 0.6667, 0.1719], ["Si", 0.3333, 0.0, 0.1719], ["Si", 0.1667, 0.1667, 0.1719], ["Si", 0.3333, 0.5, 0.1719], ["Si", 0.5, 0.8333, 0.1719], ["Si", 0.5, 0.3333, 0.1719], ["Si", 0.6667, 0.6667, 0.1719], ["Si", 0.8333, 0.0, 0.1719], ["Si", 0.6667, 0.1667, 0.1719], ["Si", 0.8333, 0.5, 0.1719], ["Si", 0.0, 0.8333, 0.1719], ["Si", 0.0, 0.3333, 0.1719], ["C", 1.0, 0.5, 0.1861], ["C", 0.1667, 0.8333, 0.1861], ["C", 0.0, 0.0, 0.1861], ["C", 0.1667, 0.3333, 0.1861], ["C", 0.3333, 0.6667, 0.1861], ["C", 0.3333, 0.1667, 0.1861], ["C", 0.5, 0.5, 0.1861], ["C", 0.6667, 0.8333, 0.1861], ["C", 0.5, 1.0, 0.1861], ["C", 0.6667, 0.3333, 0.1861], ["C", 0.8333, 0.6667, 0.1861], ["C", 0.8333, 0.1667, 0.1861], ["Si", 1.0, 0.5, 0.2292], ["Si", 0.1667, 0.8333, 0.2292], ["Si", 0.0, 0.0, 0.2292], ["Si", 0.1667, 0.3333, 0.2292], ["Si", 0.3333, 0.6667, 0.2292], ["Si", 0.3333, 0.1667, 0.2292], ["Si", 0.5, 0.5, 0.2292], ["Si", 0.6667, 0.8333, 0.2292], ["Si", 0.5, 1.0, 0.2292], ["Si", 0.6667, 0.3333, 0.2292], ["Si", 0.8333, 0.6667, 0.2292], ["Si", 0.8333, 0.1667, 0.2292], ["C", 0.1667, 0.6667, 0.2435], ["C", 0.3333, 0.0, 0.2435], ["C", 0.1667, 0.1667, 0.2435], ["C", 0.3333, 0.5, 0.2435], ["C", 0.5, 0.8333, 0.2435], ["C", 0.5, 0.3333, 0.2435], ["C", 0.6667, 0.6667, 0.2435], ["C", 0.8333, 0.0, 0.2435], ["C", 0.6667, 0.1667, 0.2435], ["C", 0.8333, 0.5, 0.2435], ["C", 0.0, 0.8333, 0.2435], ["C", 0.0, 0.3333, 0.2435], ["H", 0.1667, 0.6667, 0.2679], ["H", 0.3333, 0.0, 0.2679], ["H", 0.1667, 0.1667, 0.2679], ["H", 0.3333, 0.5, 0.2679], ["H", 0.5, 0.8333, 0.2679], ["H", 0.5, 0.3333, 0.2679], ["H", 0.6667, 0.6667, 0.2679], ["H", 0.8333, 0.0, 0.2679], ["H", 0.6667, 0.1667, 0.2679], ["H", 0.8333, 0.5, 0.2679], ["H", 0.0, 0.8333, 0.2679], ["H", 0.0, 0.3333, 0.2679], ["Zr", 0.1268, 0.3131, 0.8777], ["O", 0.8372, 0.6723, 0.6611], ["O", 0.8184, 0.4696, 0.9142], ["O", 0.1472, 0.8226, 0.6615], ["O", 0.9947, 0.3332, 0.9095], ["Zr", 0.4028, 0.6811, 0.7507], ["O", 0.0209, 0.6768, 0.8], ["O", 0.1819, 0.8584, 0.9612], ["O", 0.2714, 0.5093, 0.8985], ["Zr", 0.3282, 0.8913, 0.6913], ["O", 0.9276, 0.0774, 0.7753], ["O", 0.7808, 0.5044, 0.7733], ["O", 0.61, 0.216, 0.7181], ["O", 0.5166, 0.3445, 0.9027], ["Zr", 0.3084, 0.1392, 0.7561], ["O", 0.9411, 0.6669, 0.8606], ["O", 0.7537, 0.0797, 0.719], ["O", 0.5332, 0.7579, 0.8477], ["O", 0.6446, 0.1504, 0.8993], ["O", 0.414, 0.3311, 0.7283], ["O", 0.6161, 0.5679, 0.8233], ["O", 0.9852, 0.7339, 0.7368], ["O", 0.6789, 0.3252, 0.6617], ["Zr", 0.665, 0.687, 0.6894], ["O", 0.0083, 0.8786, 0.913], ["O", 0.8247, 0.169, 0.9633], ["O", 0.2818, 0.4585, 0.8431], ["O", 0.9935, 0.4908, 0.6619], ["Zr", 0.0985, 0.2816, 0.7515], ["Zr", 0.6552, 0.7766, 0.8074], ["Zr", 0.3959, 0.403, 0.8155], ["Zr", 0.6418, 0.4892, 0.9339], ["O", 0.4917, 0.9912, 0.9629], ["Zr", 0.6036, 0.5115, 0.7534], ["O", 0.7408, 0.9875, 0.8284], ["Zr", 0.177, 0.0613, 0.9321], ["O", 0.5066, 0.5009, 0.9632], ["O", 0.4228, 0.2499, 0.84], ["Zr", 0.2332, 0.8373, 0.7982], ["O", 0.7203, 0.7258, 0.7634], ["Zr", 0.8268, 0.6002, 0.8231], ["O", 0.4862, 0.9926, 0.6609], ["Zr", 0.9278, 0.0586, 0.695], ["O", 0.1584, 0.6788, 0.911], ["O", 0.9952, 0.3672, 0.7762], ["Zr", 0.9362, 0.8855, 0.7609], ["O", 0.324, 0.6594, 0.6617], ["Zr", 0.3451, 0.86, 0.9336], ["O", 0.3533, 0.1792, 0.6609], ["Zr", 0.5772, 0.2231, 0.8115], ["Zr", 0.6399, 0.9732, 0.8705], ["O", 0.0867, 0.0964, 0.7306], ["O", 0.4501, 0.86, 0.7229], ["O", 0.2271, 0.6946, 0.7687], ["O", 0.5387, 0.079, 0.8457], ["Zr", 0.4712, 0.1722, 0.8812], ["Zr", 0.9703, 0.6568, 0.6944], ["O", 0.6708, 0.3341, 0.9621], ["Zr", 0.8746, 0.1757, 0.8068], ["O", 0.1431, 0.9602, 0.7792], ["O", 0.4947, 0.3192, 0.7818], ["Zr", 0.7975, 0.2797, 0.9305], ["Zr", 0.8135, 0.8587, 0.9309], ["O", 0.4151, 0.0381, 0.7784], ["O", 0.0047, 0.0101, 0.6596], ["O", 0.9915, 0.4838, 0.9624], ["O", 0.9135, 0.4654, 0.7177], ["O", 0.3239, 0.1693, 0.9636], ["O", 0.7343, 0.6706, 0.908], ["O", 0.8357, 0.1566, 0.6607], ["O", 0.2689, 0.7712, 0.8373], ["O", 0.8622, 0.8155, 0.8085], ["O", 0.9856, 0.2498, 0.8443], ["O", 0.7814, 0.9756, 0.8991], ["O", 0.1758, 0.3506, 0.6602], ["O", 0.9972, 0.0054, 0.9619], ["O", 0.321, 0.0139, 0.908], ["O", 0.2327, 0.4836, 0.7325], ["Zr", 0.9832, 0.5514, 0.762], ["O", 0.5207, 0.4939, 0.6618], ["Zr", 0.5039, 0.3071, 0.6909], ["O", 0.7487, 0.3832, 0.83], ["O", 0.8251, 0.6687, 0.9615], ["Zr", 0.337, 0.6698, 0.865], ["O", 0.1806, 0.1825, 0.897], ["O", 0.8389, 0.8584, 0.713], ["O", 0.1718, 0.3508, 0.9632], ["Zr", 0.9635, 0.6752, 0.9037], ["Zr", 0.5905, 0.0374, 0.7482], ["O", 0.0036, 0.2809, 0.7081], ["O", 0.324, 0.0401, 0.7177], ["O", 0.674, 0.8351, 0.6601], ["Zr", 0.7965, 0.269, 0.6953], ["O", 0.4539, 0.5688, 0.7819], ["O", 0.6728, 0.8349, 0.963], ["O", 0.69, 0.5213, 0.7106], ["O", 0.1699, 0.6827, 0.7056], ["O", 0.559, 0.8601, 0.7757], ["Zr", 0.1677, 0.4932, 0.6889], ["O", 0.4521, 0.8376, 0.8955], ["Zr", 0.1601, 0.4968, 0.9373], ["O", 0.7024, 0.1701, 0.7843], ["O", 0.3212, 0.6772, 0.9617], ["O", 0.5178, 0.6311, 0.721], ["O", 0.2357, 0.2735, 0.7823]]}, "definitions": "The barrier for holes is the channel's valence edge less the insulator's, and that for electrons is the insulator's conduction edge less the channel's. By our own rule, the glass's valence edge passes over one filled level for every 20 anions, which in oxides usually puts it 0.2 to 0.7 eV under the highest, and with nitrogen can put it further. Its conduction edge passes over up to as many empty levels that are spread over fewer than ten atoms.", "run_times": ["r²SCAN and HSE06 on the channel's crystal (8 atoms): 8 s on 16 vCPUs (Intel Xeon).", "melt, quench and vibrations of the glass with PET-MAD, 6 runs (99 atoms): 888 to 1,535 s each on 4 vCPUs (AMD EPYC, Intel Xeon).", "r²SCAN relaxation of the glass in the DFT code, 6 runs (99 atoms): 70 to 394 s each on 16 vCPUs (AMD EPYC, Intel Xeon).", "levels of the glass in the DFT code, once with HSE06 and twice with dielectric-dependent PBE0, 6 runs (99 atoms): 195 to 486 s each on 16 vCPUs (AMD EPYC, Intel Xeon).", "melt and quench of the insulator on the channel with PET-MAD, 10 runs (273 atoms): 609 to 1,631 s each on 16 vCPUs (AMD EPYC, Intel Xeon).", "r²SCAN relaxation of the stack in the DFT code, 10 runs (369 atoms): 152 to 483 s each on 16 vCPUs (AMD EPYC, Intel Xeon)."]}